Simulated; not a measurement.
{"material": "GdSi on InP(001)", "family": "semiconductors under one contact", "design": {"semiconductor": "InP", "face": "(001)", "contact": "GdSi"}, "name": "GdSi on InP(001)", "semiconductor": "InP", "semiconductor_face": "(001)", "contact": "GdSi", "contact_structure": "FeB type", "contact_space_group": "Pnma", "spin": "none, so any magnetic order is left out", "terminating_element": null, "segregated_element": null, "method": "Periodic cells of alternating semiconductor and contact, each with two interfaces and its own orientation of the contact, which takes the strain. The learned potential PET-MAD chose each cell's endings and arrangement. Our DFT code then relaxed all but the semiconductor's middle in r²SCAN (PAW, 480 eV). A barrier joins r²SCAN's Fermi level to the bulk's HSE06 band edges through the electrostatic potential in that middle, with spin–orbit coupling in the valence edge. It and the interface energy are means of the cell's two interfaces. The interface energy is against the bulk semiconductor and the strained contact, whose strain energy is the learned potential's, at the chemical potentials given, which are in the middle of any range that is left free, and against the pure element for any added atoms. That with no reservoir has each cell at the potentials that favour it least, of those that the two crystals allow. A relaxation has settled once its forces are under 0.12 eV/Å and the next step promises under 0.03 eV, or once they are under 0.35 eV/Å and two steps have gained under 0.03 eV.", "check_against_measurements": {"summary": "The calculated electron barriers were compared with 84 published values, for cleanly laid metals and a few silicides on 16 semiconductors, and their difference between two semiconductors under one contact was 0.42 eV off (root mean square), or 0.38 eV without two partly finished cases. Diamond, SiC, GaN and ZnO were then set aside, as their barriers had been 0.6 to 1.2 eV off in separate checks of changing the contact, and on the other eleven it was 0.30 eV off, against 0.58 eV for predicting none, with barriers that were 0.16 eV too low on average, and nearly 0.4 eV on ZnS, ZnTe and CdTe. The difference between two contacts on one III–V crystal was worse than predicting none, and so was that between two nitrides or other such compounds on Si or Ge. On Ge, counting a later comparison, six of the seven contacts that were calculated under 0.35 eV measure 0.49 to 0.60. The ordered alloys, InAs, GaSb, AlSb, AlP, BP, BAs, BeTe, CdSe, the polar faces of CdS, compound contacts on any of these but Si and Ge, hole barriers, interface energies and the effect of changing the face are unchecked.", "properties": {"electron barrier": {"bar": "missed, with an error in a change of 0.42 eV, against a bar of 0.40 and 1.50 for predicting no change, once two partly finished cases are counted", "least_change_taken_as_resolved": "0.45 eV"}}, "failed": {"a barrier's change between two contacts on one III–V crystal": "an error in a change of 0.22 eV, against a bar of 0.40 and 0.17 for predicting no change", "a barrier's change between two nitrides or other such compounds on Si or Ge": "an error in a change of 0.36 eV, against a bar of 0.40 and 0.26 for predicting no change"}}, "known_limit": "Where our DFT code holds a lanthanide's 4f shell in the core, it uses pslibrary's PAW files with an added f projector. That projector was set by agreement with VASP, so a repeat in VASP isn't wholly independent.", "notes": ["the 4f electrons of Gd are held in the core, as for a trivalent atom", "every interface is clean and at 0 K; the search lets the outer 3 to 4 Å of each crystal mix, which for a reactive metal can take up most or all of the contact, as that may be only 11 Å thick", "the search is short and can miss the lowest arrangement, and the barriers have no image lowering or band bending", "the k-mesh is shifted to leave out the zone's centre, so states at a band's very edge aren't sampled; a negative barrier means that the Fermi level lies in the band, and its size is rough", "VASP supplied the band edges' small steps from the k-mesh to the true extrema, and the spin–orbit shift", "the learned potential was given Y in place of Gd"], "caution": "Some of these results are doubtful; see the notes after them.", "electron_barrier_eV": -0.04, "hole_barrier_eV": 1.38, "hse06_band_gap_eV": 1.34, "interface_energy_J_per_m2": -0.32, "interface_energy_with_no_reservoir_J_per_m2": 0.76, "values_are": "means over the cells", "cells_without_a_result": 0, "barrier_standard_error_eV": 0.1, "barrier_standard_error_is": "from the 0.14 eV by which such a contact's cells usually scatter", "chemical_potentials_against_the_elements_eV": {"In": -0.38, "P": -0.38, "Gd": -0.91, "Si": -0.91}, "cells": [{"contact_face": "(100)", "contact_strains_percent": [2.6, 2.0], "area_angstrom2": 69.7, "formula": "Gd26In32P38Si18", "electron_barrier_eV": -0.08, "hole_barrier_eV": 1.41, "interface_energy_J_per_m2": -0.55, "k_mesh": [4, 2, 1], "largest_force_eV_per_angstrom": 0.088, "relaxation_settled": true, "thickest_mixed_layer_angstrom": 2.0, "contact_atoms": 44, "contact_atoms_over_3.6_angstrom_from_the_semiconductors": 30, "structure_from_the_learned_potential": {"lattice_angstrom": [[4.174, 4.174, 0.0], [-8.349, 8.349, 0.0], [1.66, 0.903, 39.96]], "species": ["Si", "Si", "Si", "Si", "Si", "Si", "Gd", "Gd", "Gd", "Gd", "Gd", "Gd", "P", "P", "P", "P", "P", "Gd", "In", "In", "In", "In", "P", "P", "P", "P", "In", "In", "In", "In", "P", "P", "P", "P", "In", "In", "In", "In", "P", "P", "P", "P", "In", "In", "In", "In", "P", "P", "P", "P", "In", "In", "In", "In", "P", "P", "P", "P", "In", "In", "In", "In", "P", "P", "P", "P", "In", "In", "In", "In", "P", "P", "P", "P", "In", "In", "In", "In", "Gd", "P", "P", "P", "P", "P", "Gd", "Gd", "Gd", "Gd", "Gd", "Gd", "Si", "Si", "Si", "Si", "Si", "Si", "Gd", "Gd", "Gd", "Gd", "Gd", "Gd", "Si", "Si", "Si", "Si", "Si", "Si", "Gd", "Gd", "Gd", "Gd", "Gd", "Gd"], "cartesian_positions_angstrom": [[0.186, 6.181, -16.42], [3.03, 3.386, -16.388], [-2.61, 8.983, -16.351], [0.587, 3.809, -15.748], [-5.009, 9.268, -15.704], [-2.194, 6.525, -15.683], [-1.465, 1.74, -14.838], [-4.295, 4.514, -14.813], [-7.082, 7.281, -14.609], [2.071, 2.502, -13.538], [-0.713, 5.138, -13.429], [-3.464, 7.967, -13.4], [-2.9, 3.089, -13.004], [0.017, 0.581, -12.858], [-5.447, 6.011, -12.768], [-4.501, 9.831, -11.75], [-0.131, 2.458, -11.73], [-4.051, 4.506, -11.047], [-1.518, 6.188, -10.525], [-2.516, 10.564, -10.45], [1.742, 6.125, -10.368], [1.917, 2.044, -10.203], [-1.979, 8.364, -9.007], [-2.112, 4.189, -8.911], [-6.33, 8.288, -8.828], [2.124, 4.148, -8.815], [4.16, 4.152, -7.29], [0.001, 4.179, -7.392], [0.004, 8.389, -7.347], [-4.126, 8.314, -7.483], [-0.004, 2.1, -5.906], [-0.006, 6.273, -5.932], [-4.162, 6.297, -5.919], [-4.172, 10.366, -5.929], [-2.087, 10.436, -4.428], [-6.262, 10.436, -4.428], [2.087, 6.262, -4.428], [-2.087, 6.262, -4.428], [-6.262, 8.349, -2.952], [2.087, 4.174, -2.952], [-2.087, 4.174, -2.952], [-2.087, 8.349, -2.952], [0.0, 8.349, -1.476], [-4.174, 8.349, -1.476], [4.174, 4.174, -1.476], [0.0, 4.174, -1.476], [-4.174, 6.262, 0.0], [-4.174, 10.436, 0.0], [0.0, 2.087, 0.0], [0.0, 6.262, 0.0], [2.087, 6.262, 1.476], [-2.087, 6.262, 1.476], [-2.087, 10.436, 1.476], [2.087, 2.087, 1.476], [-2.087, 4.174, 2.952], [-2.087, 8.349, 2.952], [-6.262, 8.349, 2.952], [2.087, 4.174, 2.952], [4.174, 4.174, 4.428], [0.0, 4.174, 4.428], [0.0, 8.349, 4.428], [-4.174, 8.349, 4.428], [0.017, 2.082, 5.928], [0.013, 6.254, 5.906], [-4.258, 6.258, 5.924], [-4.13, 10.45, 5.923], [-2.123, 10.486, 7.508], [2.132, 2.089, 7.348], [2.098, 6.265, 7.384], [-2.124, 6.237, 7.273], [-2.094, 4.206, 8.814], [-2.16, 8.252, 8.816], [2.119, 4.157, 8.908], [-6.223, 8.474, 9.016], [-0.039, 8.155, 10.169], [-0.103, 3.861, 10.369], [-4.014, 7.9, 10.501], [-0.051, 0.598, 10.514], [-5.892, 10.574, 11.052], [-4.918, 5.894, 11.643], [0.353, 6.153, 11.783], [-1.602, 6.376, 12.772], [-4.379, 9.186, 12.793], [1.022, 3.394, 12.997], [-6.58, 7.048, 13.409], [-1.099, 1.446, 13.419], [-3.73, 4.283, 13.508], [-2.968, 7.757, 14.707], [-0.246, 5.002, 14.763], [-5.783, 10.5, 14.808], [-7.882, 8.49, 15.68], [-5.08, 5.732, 15.704], [-2.277, 2.934, 15.72], [-3.307, 10.232, 16.38], [2.25, 4.692, 16.397], [-0.529, 7.483, 16.411], [-2.612, 5.4, 17.474], [-5.395, 8.166, 17.463], [0.168, 2.601, 17.479], [0.869, 6.091, 18.607], [-1.911, 8.88, 18.605], [-4.698, 11.644, 18.59], [-1.253, 3.971, 19.684], [-4.032, 6.756, 19.678], [-6.812, 9.526, 19.679], [-1.597, 6.419, 20.28], [-4.375, 9.185, 20.281], [1.195, 3.624, 20.27], [-3.724, 4.306, 21.378], [-6.497, 7.059, 21.361], [-0.915, 1.508, 21.363], [-0.228, 4.999, 22.468], [-3.025, 7.771, 22.502], [-5.777, 10.551, 22.476]]}, "structure_relaxed_in_r2scan": {"lattice_angstrom": [[4.174, 4.174, 0.0], [-8.349, 8.349, 0.0], [1.664, 0.919, 40.073]], "species": ["Si", "Si", "Si", "Si", "Si", "Si", "Gd", "Gd", "Gd", "Gd", "Gd", "Gd", "P", "P", "P", "P", "P", "Gd", "In", "In", "In", "In", "P", "P", "P", "P", "In", "In", "In", "In", "P", "P", "P", "P", "In", "In", "In", "In", "P", "P", "P", "P", "In", "In", "In", "In", "P", "P", "P", "P", "In", "In", "In", "In", "P", "P", "P", "P", "In", "In", "In", "In", "P", "P", "P", "P", "In", "In", "In", "In", "P", "P", "P", "P", "In", "In", "In", "In", "Gd", "P", "P", "P", "P", "P", "Gd", "Gd", "Gd", "Gd", "Gd", "Gd", "Si", "Si", "Si", "Si", "Si", "Si", "Gd", "Gd", "Gd", "Gd", "Gd", "Gd", "Si", "Si", "Si", "Si", "Si", "Si", "Gd", "Gd", "Gd", "Gd", "Gd", "Gd"], "cartesian_positions_angstrom": [[0.199, 6.188, -16.447], [3.021, 3.374, -16.412], [-2.61, 8.988, -16.364], [0.596, 3.812, -15.784], [-5.046, 9.266, -15.754], [-2.184, 6.518, -15.742], [-1.439, 1.742, -14.835], [-4.287, 4.528, -14.824], [-7.073, 7.292, -14.603], [2.056, 2.498, -13.553], [-0.705, 5.174, -13.463], [-3.447, 8.015, -13.465], [-2.924, 3.075, -12.993], [-0.027, 0.563, -12.793], [-5.395, 6.057, -12.757], [-4.522, 9.794, -11.734], [-0.15, 2.485, -11.732], [-4.079, 4.486, -11.042], [-1.501, 6.139, -10.414], [-2.53, 10.586, -10.492], [1.747, 6.145, -10.334], [1.894, 2.078, -10.21], [-2.009, 8.384, -8.99], [-2.098, 4.161, -8.818], [-6.329, 8.299, -8.843], [2.134, 4.158, -8.788], [4.182, 4.143, -7.29], [0.012, 4.175, -7.377], [-0.023, 8.398, -7.345], [-4.126, 8.32, -7.499], [0.003, 2.093, -5.885], [-0.007, 6.273, -5.906], [-4.168, 6.311, -5.903], [-4.172, 10.363, -5.91], [-2.087, 10.436, -4.428], [-6.262, 10.436, -4.428], [2.087, 6.262, -4.428], [-2.087, 6.262, -4.428], [-6.262, 8.349, -2.952], [2.087, 4.174, -2.952], [-2.087, 4.174, -2.952], [-2.087, 8.349, -2.952], [0.0, 8.349, -1.476], [-4.174, 8.349, -1.476], [4.174, 4.174, -1.476], [0.0, 4.174, -1.476], [-4.174, 6.262, 0.0], [-4.174, 10.436, 0.0], [0.0, 2.087, 0.0], [0.0, 6.262, 0.0], [2.087, 6.262, 1.476], [-2.087, 6.262, 1.476], [-2.087, 10.436, 1.476], [2.087, 2.087, 1.476], [-2.087, 4.174, 2.952], [-2.087, 8.349, 2.952], [-6.262, 8.349, 2.952], [2.087, 4.174, 2.952], [4.174, 4.174, 4.428], [0.0, 4.174, 4.428], [0.0, 8.349, 4.428], [-4.174, 8.349, 4.428], [0.016, 2.082, 5.903], [0.01, 6.263, 5.882], [-4.262, 6.261, 5.903], [-4.119, 10.446, 5.904], [-2.116, 10.494, 7.518], [2.141, 2.064, 7.345], [2.094, 6.268, 7.375], [-2.129, 6.254, 7.264], [-2.078, 4.218, 8.78], [-2.136, 8.258, 8.81], [2.097, 4.166, 8.827], [-6.184, 8.444, 8.994], [0.0, 8.156, 10.16], [-0.091, 3.834, 10.341], [-3.945, 7.874, 10.547], [-0.078, 0.605, 10.4], [-5.89, 10.538, 11.043], [-4.966, 5.885, 11.605], [0.356, 6.138, 11.759], [-1.633, 6.363, 12.69], [-4.361, 9.203, 12.797], [1.012, 3.336, 12.97], [-6.57, 7.051, 13.437], [-1.107, 1.426, 13.403], [-3.755, 4.266, 13.497], [-2.966, 7.744, 14.692], [-0.275, 5.017, 14.708], [-5.812, 10.494, 14.826], [-7.927, 8.505, 15.696], [-5.083, 5.728, 15.724], [-2.265, 2.931, 15.732], [-3.31, 10.22, 16.383], [2.215, 4.687, 16.408], [-0.511, 7.497, 16.401], [-2.587, 5.412, 17.491], [-5.391, 8.185, 17.481], [0.177, 2.618, 17.508], [0.883, 6.121, 18.63], [-1.899, 8.89, 18.605], [-4.687, 11.665, 18.606], [-1.252, 3.978, 19.716], [-4.042, 6.756, 19.721], [-6.815, 9.521, 19.72], [-1.602, 6.421, 20.315], [-4.382, 9.185, 20.307], [1.189, 3.624, 20.306], [-3.738, 4.298, 21.424], [-6.516, 7.051, 21.425], [-0.929, 1.492, 21.412], [-0.241, 4.98, 22.523], [-3.056, 7.758, 22.566], [-5.795, 10.549, 22.538]]}}, {"contact_face": "(100)", "contact_strains_percent": [-2.7, -3.3], "area_angstrom2": 104.6, "formula": "Gd53In48P54Si40", "electron_barrier_eV": -0.0, "hole_barrier_eV": 1.34, "interface_energy_J_per_m2": -0.1, "rough_electron_barriers_at_the_semiconductors_upper_and_lower_faces_from_the_field_in_its_middle_eV": [-0.14, 0.14], "k_mesh": [4, 2, 1], "largest_force_eV_per_angstrom": 0.057, "relaxation_settled": true, "thickest_mixed_layer_angstrom": 2.1, "contact_atoms": 93, "contact_atoms_over_3.6_angstrom_from_the_semiconductors": 70, "structure_from_the_learned_potential": {"lattice_angstrom": [[4.174, 8.349, 0.0], [-8.349, 8.349, 0.0], [2.772, -6.584, 44.047]], "species": ["Si", "Si", "Si", "Si", "Si", "Si", "Si", "Si", "Si", "Si", "Gd", "Gd", "Gd", "Gd", "Gd", "Gd", "Gd", "Gd", "Gd", "Gd", "P", "P", "P", "P", "P", "P", "P", "In", "Gd", "In", "In", "In", "In", "In", "P", "P", "P", "P", "P", "P", "In", "In", "In", "In", "In", "In", "P", "P", "P", "P", "P", "P", "In", "In", "In", "In", "In", "In", "P", "P", "P", "P", "P", "P", "In", "In", "In", "In", "In", "In", "P", "P", "P", "P", "P", "P", "In", "In", "In", "In", "In", "In", "P", "P", "P", "P", "P", "P", "In", "In", "In", "In", "In", "In", "P", "P", "P", "P", "P", "P", "In", "In", "In", "In", "In", "In", "P", "P", "P", "P", "P", "P", "In", "In", "In", "In", "In", "In", "Gd", "Gd", "P", "P", "P", "P", "P", "Gd", "Gd", "Gd", "Gd", "Gd", "Gd", "Gd", "Gd", "Gd", "Gd", "Si", "Si", "Si", "Si", "Si", "Si", "Si", "Si", "Si", "Si", "Gd", "Gd", "Gd", "Gd", "Gd", "Gd", "Gd", "Gd", "Gd", "Gd", "Si", "Si", "Si", "Si", "Si", "Si", "Si", "Si", "Si", "Si", "Gd", "Gd", "Gd", "Gd", "Gd", "Gd", "Gd", "Gd", "Gd", "Gd", "Si", "Si", "Si", "Si", "Si", "Si", "Si", "Si", "Si", "Si", "Gd", "Gd", "Gd", "Gd", "Gd", "Gd", "Gd", "Gd", "Gd", "Gd"], "cartesian_positions_angstrom": [[-0.769, 6.929, -16.352], [-4.16, 5.294, -16.339], [2.612, 8.639, -16.29], [-3.29, 12.01, -16.252], [-6.608, 10.37, -16.244], [-0.955, 11.57, -15.662], [-4.32, 9.875, -15.648], [-1.858, 4.839, -15.643], [-7.604, 8.234, -15.574], [1.577, 6.513, -15.582], [-3.185, 7.403, -14.73], [0.25, 9.109, -14.732], [-0.609, 2.454, -14.557], [-2.275, 14.124, -14.512], [-5.489, 12.437, -14.358], [-2.592, 10.711, -13.443], [-0.279, 5.852, -13.433], [3.097, 7.701, -13.288], [-3.577, 4.163, -13.291], [-5.924, 9.131, -13.22], [-1.526, 8.25, -12.923], [1.61, 10.086, -12.594], [0.897, 3.498, -12.55], [-4.678, 6.582, -12.412], [-3.995, 13.863, -12.285], [0.288, 1.613, -11.614], [-4.308, 10.495, -11.547], [1.867, 5.623, -11.043], [0.148, 8.431, -10.9], [-2.217, 6.135, -10.891], [-2.19, 14.516, -10.504], [-1.964, 10.658, -10.393], [-1.75, 2.221, -10.095], [-6.128, 10.316, -9.877], [-2.065, 8.284, -9.083], [2.12, 8.28, -8.949], [2.055, 4.245, -8.858], [-2.106, 4.364, -8.868], [-2.086, 12.615, -8.8], [-6.28, 8.101, -8.762], [-0.045, -0.018, -7.329], [-0.03, 4.247, -7.373], [-0.009, 8.346, -7.429], [0.014, 12.512, -7.363], [-4.084, 8.274, -7.419], [-4.193, 12.557, -7.382], [-0.002, 2.115, -5.931], [0.001, 6.308, -5.901], [-0.01, 10.412, -5.927], [-4.148, 6.241, -5.89], [-4.168, 10.409, -5.968], [-4.19, 14.604, -5.875], [-6.262, 6.262, -4.428], [-6.262, 10.436, -4.428], [2.087, 6.262, -4.428], [-2.087, 2.087, -4.428], [-2.087, 6.262, -4.428], [-2.087, 10.436, -4.428], [-6.262, 8.349, -2.952], [2.087, 4.174, -2.952], [2.087, 8.349, -2.952], [-2.087, 4.174, -2.952], [-2.087, 8.349, -2.952], [-2.087, 12.524, -2.952], [0.0, 12.524, -1.476], [-4.174, 8.349, -1.476], [-4.174, 12.524, -1.476], [0.0, 0.0, -1.476], [0.0, 4.174, -1.476], [0.0, 8.349, -1.476], [-4.174, 6.262, 0.0], [-4.174, 10.436, 0.0], [-4.174, 14.611, 0.0], [0.0, 2.087, 0.0], [0.0, 6.262, 0.0], [0.0, 10.436, 0.0], [-2.087, 2.087, 1.476], [-2.087, 6.262, 1.476], [-2.087, 10.436, 1.476], [-2.087, 14.611, 1.476], [-6.262, 10.436, 1.476], [2.087, 6.262, 1.476], [-2.087, 4.174, 2.952], [-2.087, 8.349, 2.952], [-2.087, 12.524, 2.952], [-6.262, 8.349, 2.952], [2.087, 4.174, 2.952], [2.087, 8.349, 2.952], [0.0, 0.0, 4.428], [0.0, 4.174, 4.428], [0.0, 8.349, 4.428], [-4.174, 4.174, 4.428], [-4.174, 8.349, 4.428], [-4.174, 12.524, 4.428], [0.014, 2.09, 5.947], [-0.04, 6.26, 5.956], [0.027, 10.41, 5.9], [-4.236, 6.244, 5.922], [-4.121, 10.446, 5.924], [-4.183, 14.64, 5.913], [-2.138, 14.546, 7.432], [-6.214, 10.467, 7.372], [2.082, 6.381, 7.351], [-2.091, 1.956, 7.369], [-2.169, 6.197, 7.385], [-2.016, 10.455, 7.397], [-2.204, 8.316, 8.813], [-6.188, 8.349, 8.817], [-6.036, 12.663, 8.843], [-2.042, 12.498, 8.956], [-2.28, 4.018, 8.912], [2.06, 8.334, 9.172], [0.043, 4.199, 9.908], [-4.192, 9.056, 10.252], [-0.4, 8.24, 10.504], [-4.033, 11.889, 10.516], [-4.291, 4.839, 10.583], [-7.897, 8.476, 10.602], [1.946, 10.471, 11.17], [2.512, 6.065, 11.274], [-0.38, 5.931, 11.745], [0.578, 2.514, 11.781], [-0.582, 10.162, 12.402], [-3.392, 15.049, 12.574], [-4.076, 8.321, 12.662], [-2.082, 12.627, 13.185], [-5.335, 10.781, 13.238], [-2.82, 5.977, 13.256], [0.534, 7.758, 13.55], [-0.368, 0.688, 13.598], [0.109, 4.174, 14.29], [-2.342, 9.247, 14.538], [-5.792, 7.506, 14.582], [0.965, 10.894, 14.643], [-4.977, 14.206, 14.69], [-4.48, 4.972, 15.538], [-3.624, 11.631, 15.549], [-1.127, 6.621, 15.621], [-6.927, 9.94, 15.656], [2.204, 8.331, 15.812], [-5.972, 12.055, 16.229], [-0.874, 2.107, 16.282], [-3.431, 7.077, 16.268], [-2.598, 13.725, 16.272], [-0.105, 8.763, 16.346], [-1.314, 11.203, 17.419], [-3.813, 16.19, 17.447], [-2.142, 4.513, 17.396], [-4.634, 9.521, 17.417], [1.168, 6.154, 17.429], [-1.738, 7.84, 18.565], [-4.249, 12.852, 18.53], [1.621, 9.53, 18.582], [-5.071, 6.178, 18.542], [0.79, 2.834, 18.573], [-3.017, 10.427, 19.69], [2.824, 7.075, 19.702], [0.326, 12.101, 19.687], [-6.349, 8.748, 19.695], [-0.517, 5.409, 19.694], [-0.705, 9.976, 20.312], [-3.207, 14.971, 20.305], [-1.536, 3.295, 20.317], [-4.041, 8.299, 20.31], [1.803, 4.958, 20.313], [-1.989, 12.545, 21.448], [-0.32, 0.851, 21.451], [-2.828, 5.864, 21.453], [-5.327, 10.872, 21.451], [0.509, 7.532, 21.451], [-2.409, 9.205, 22.588], [-4.912, 14.211, 22.587], [0.928, 10.875, 22.589], [-5.745, 7.532, 22.586], [0.094, 4.194, 22.591], [-3.615, 11.64, 23.725], [2.209, 8.3, 23.72], [-4.455, 4.966, 23.73], [-6.964, 9.966, 23.723], [-1.129, 6.634, 23.726], [-0.103, 8.754, 24.348], [-2.59, 13.763, 24.346], [-0.934, 2.072, 24.338], [-3.432, 7.086, 24.361], [-5.936, 12.086, 24.332], [-1.294, 11.2, 25.499], [-3.834, 16.187, 25.464], [-2.147, 4.513, 25.494], [-4.638, 9.52, 25.484], [1.173, 6.168, 25.465], [-1.714, 7.855, 26.643], [-4.235, 12.854, 26.583], [1.59, 9.523, 26.606], [-5.059, 6.18, 26.64], [0.765, 2.843, 26.587]]}, "structure_relaxed_in_r2scan": {"lattice_angstrom": [[4.174, 8.349, 0.0], [-8.349, 8.349, 0.0], [2.739, -6.597, 44.26]], "species": ["Si", "Si", "Si", "Si", "Si", "Si", "Si", "Si", "Si", "Si", "Gd", "Gd", "Gd", "Gd", "Gd", "Gd", "Gd", "Gd", "Gd", "Gd", "P", "P", "P", "P", "P", "P", "P", "In", "Gd", "In", "In", "In", "In", "In", "P", "P", "P", "P", "P", "P", "In", "In", "In", "In", "In", "In", "P", "P", "P", "P", "P", "P", "In", "In", "In", "In", "In", "In", "P", "P", "P", "P", "P", "P", "In", "In", "In", "In", "In", "In", "P", "P", "P", "P", "P", "P", "In", "In", "In", "In", "In", "In", "P", "P", "P", "P", "P", "P", "In", "In", "In", "In", "In", "In", "P", "P", "P", "P", "P", "P", "In", "In", "In", "In", "In", "In", "P", "P", "P", "P", "P", "P", "In", "In", "In", "In", "In", "In", "Gd", "Gd", "P", "P", "P", "P", "P", "Gd", "Gd", "Gd", "Gd", "Gd", "Gd", "Gd", "Gd", "Gd", "Gd", "Si", "Si", "Si", "Si", "Si", "Si", "Si", "Si", "Si", "Si", "Gd", "Gd", "Gd", "Gd", "Gd", "Gd", "Gd", "Gd", "Gd", "Gd", "Si", "Si", "Si", "Si", "Si", "Si", "Si", "Si", "Si", "Si", "Gd", "Gd", "Gd", "Gd", "Gd", "Gd", "Gd", "Gd", "Gd", "Gd", "Si", "Si", "Si", "Si", "Si", "Si", "Si", "Si", "Si", "Si", "Gd", "Gd", "Gd", "Gd", "Gd", "Gd", "Gd", "Gd", "Gd", "Gd"], "cartesian_positions_angstrom": [[-0.73, 6.934, -16.392], [-4.118, 5.309, -16.402], [2.632, 8.636, -16.354], [-3.244, 12.019, -16.308], [-6.568, 10.367, -16.289], [-0.913, 11.585, -15.747], [-4.268, 9.899, -15.691], [-1.817, 4.843, -15.732], [-7.585, 8.225, -15.638], [1.61, 6.501, -15.636], [-3.169, 7.418, -14.758], [0.272, 9.117, -14.754], [-0.572, 2.454, -14.588], [-2.243, 14.136, -14.531], [-5.454, 12.431, -14.363], [-2.506, 10.761, -13.469], [-0.248, 5.849, -13.455], [3.112, 7.704, -13.347], [-3.505, 4.21, -13.356], [-5.878, 9.145, -13.235], [-1.509, 8.237, -12.912], [1.57, 10.121, -12.575], [0.876, 3.484, -12.549], [-4.637, 6.599, -12.376], [-3.956, 13.894, -12.271], [0.326, 1.6, -11.595], [-4.309, 10.617, -11.592], [1.904, 5.632, -11.026], [0.147, 8.445, -10.858], [-2.188, 6.149, -10.902], [-2.167, 14.493, -10.5], [-1.957, 10.658, -10.384], [-1.714, 2.207, -10.119], [-6.076, 10.297, -9.883], [-2.082, 8.287, -9.032], [2.115, 8.275, -8.911], [2.051, 4.228, -8.849], [-2.123, 4.339, -8.877], [-2.099, 12.6, -8.772], [-6.261, 8.088, -8.753], [-0.031, -0.023, -7.332], [-0.048, 4.239, -7.385], [-0.023, 8.345, -7.408], [0.015, 12.496, -7.36], [-4.087, 8.265, -7.396], [-4.201, 12.553, -7.368], [-0.002, 2.114, -5.924], [-0.001, 6.292, -5.889], [-0.01, 10.409, -5.902], [-4.153, 6.227, -5.874], [-4.174, 10.407, -5.945], [-4.192, 14.604, -5.86], [-6.262, 6.262, -4.428], [-6.262, 10.436, -4.428], [2.087, 6.262, -4.428], [-2.087, 2.087, -4.428], [-2.087, 6.262, -4.428], [-2.087, 10.436, -4.428], [-6.262, 8.349, -2.952], [2.087, 4.174, -2.952], [2.087, 8.349, -2.952], [-2.087, 4.174, -2.952], [-2.087, 8.349, -2.952], [-2.087, 12.524, -2.952], [0.0, 12.524, -1.476], [-4.174, 8.349, -1.476], [-4.174, 12.524, -1.476], [0.0, 0.0, -1.476], [0.0, 4.174, -1.476], [0.0, 8.349, -1.476], [-4.174, 6.262, 0.0], [-4.174, 10.436, 0.0], [-4.174, 14.611, 0.0], [0.0, 2.087, 0.0], [0.0, 6.262, 0.0], [0.0, 10.436, 0.0], [-2.087, 2.087, 1.476], [-2.087, 6.262, 1.476], [-2.087, 10.436, 1.476], [-2.087, 14.611, 1.476], [-6.262, 10.436, 1.476], [2.087, 6.262, 1.476], [-2.087, 4.174, 2.952], [-2.087, 8.349, 2.952], [-2.087, 12.524, 2.952], [-6.262, 8.349, 2.952], [2.087, 4.174, 2.952], [2.087, 8.349, 2.952], [0.0, 0.0, 4.428], [0.0, 4.174, 4.428], [0.0, 8.349, 4.428], [-4.174, 4.174, 4.428], [-4.174, 8.349, 4.428], [-4.174, 12.524, 4.428], [0.001, 2.088, 5.914], [-0.033, 6.262, 5.917], [-0.001, 10.424, 5.865], [-4.23, 6.248, 5.909], [-4.124, 10.448, 5.913], [-4.161, 14.63, 5.884], [-2.132, 14.55, 7.434], [-6.232, 10.483, 7.345], [2.097, 6.412, 7.313], [-2.12, 1.966, 7.333], [-2.149, 6.209, 7.363], [-2.017, 10.484, 7.408], [-2.177, 8.332, 8.789], [-6.223, 8.372, 8.786], [-6.037, 12.669, 8.774], [-2.022, 12.515, 8.969], [-2.246, 4.048, 8.838], [2.022, 8.36, 9.071], [0.059, 4.198, 9.876], [-4.194, 9.026, 10.207], [-0.373, 8.23, 10.5], [-4.059, 11.897, 10.472], [-4.208, 4.91, 10.531], [-7.942, 8.528, 10.582], [1.937, 10.487, 11.148], [2.484, 6.184, 11.166], [-0.415, 5.91, 11.701], [0.647, 2.545, 11.74], [-0.593, 10.134, 12.367], [-3.37, 15.01, 12.492], [-4.075, 8.299, 12.608], [-2.025, 12.604, 13.142], [-5.307, 10.767, 13.196], [-2.804, 5.966, 13.243], [0.528, 7.72, 13.537], [-0.362, 0.698, 13.555], [0.1, 4.151, 14.213], [-2.333, 9.237, 14.522], [-5.792, 7.5, 14.553], [0.977, 10.891, 14.604], [-4.957, 14.189, 14.629], [-4.486, 4.962, 15.548], [-3.627, 11.628, 15.56], [-1.11, 6.596, 15.626], [-6.927, 9.931, 15.642], [2.221, 8.313, 15.812], [-5.966, 12.038, 16.212], [-0.866, 2.096, 16.284], [-3.42, 7.063, 16.252], [-2.602, 13.72, 16.267], [-0.09, 8.749, 16.338], [-1.308, 11.192, 17.438], [-3.799, 16.179, 17.467], [-2.139, 4.504, 17.414], [-4.625, 9.505, 17.433], [1.183, 6.136, 17.448], [-1.732, 7.824, 18.584], [-4.245, 12.839, 18.556], [1.629, 9.524, 18.606], [-5.059, 6.168, 18.562], [0.804, 2.824, 18.592], [-3.014, 10.419, 19.735], [2.83, 7.069, 19.751], [0.33, 12.09, 19.736], [-6.344, 8.744, 19.749], [-0.514, 5.401, 19.742], [-0.702, 9.971, 20.352], [-3.202, 14.966, 20.348], [-1.531, 3.29, 20.361], [-4.036, 8.292, 20.352], [1.805, 4.955, 20.358], [-1.982, 12.54, 21.518], [-0.319, 0.848, 21.519], [-2.827, 5.861, 21.522], [-5.321, 10.87, 21.519], [0.509, 7.527, 21.52], [-2.407, 9.204, 22.665], [-4.908, 14.209, 22.665], [0.929, 10.872, 22.663], [-5.741, 7.53, 22.664], [0.093, 4.19, 22.668], [-3.609, 11.636, 23.831], [2.211, 8.296, 23.827], [-4.447, 4.958, 23.835], [-6.961, 9.964, 23.827], [-1.124, 6.627, 23.83], [-0.1, 8.747, 24.445], [-2.584, 13.758, 24.44], [-0.932, 2.067, 24.439], [-3.428, 7.076, 24.456], [-5.934, 12.084, 24.429], [-1.286, 11.188, 25.628], [-3.817, 16.182, 25.582], [-2.14, 4.504, 25.623], [-4.632, 9.505, 25.601], [1.183, 6.165, 25.587], [-1.719, 7.844, 26.775], [-4.222, 12.843, 26.709], [1.597, 9.522, 26.745], [-5.049, 6.167, 26.773], [0.772, 2.836, 26.723]]}}], "notes_on_the_results": {"notes": ["in cells 1 and 2 the two interfaces together are rich in the semiconductor's anions, as the search could choose among a face's endings and add atoms; a real contact with fewer to draw on could have another barrier", "at electron barriers under 0.09 eV the Fermi level is inside r²SCAN's own conduction band, whose electrons may hold the barrier up", "in all of its cells the two crystals have mixed, so the interface isn't abrupt: the barrier there is that of the mixed layer found, and not of the contact's own crystal and face, and the interface energy includes the heat of that reaction, as far as this thin cell and short search let it go", "the search could add or remove atoms at the chemical potentials given, as if from a reservoir, and the interface energy includes what that gained; had the two crystals been their only source, with pure elements left over, the same cells would give 0.76 J/m², or less if those elements reacted in turn"]}, "run_times": ["structure search with the learned potential PET-MAD, 2 runs (114 to 195 atoms): 1,495 to 1,872 s each on 16 vCPUs (AMD EPYC).", "r²SCAN relaxation in our DFT code, 2 runs (114 to 195 atoms): 347 to 2,125 s each on 16 vCPUs (AMD EPYC).", "r²SCAN single point in our DFT code (114 atoms): 186 s on 16 vCPUs (AMD EPYC).", "r²SCAN single point in our DFT code (195 atoms): 313 s on 60 vCPUs (AMD EPYC)."]}